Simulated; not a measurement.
{"formula": "Sc5As2", "space_group": "C2/c", "property": "orbital make-up of the electronic states", "method": {"name": "r²SCAN, with Löwdin's projections of the states", "program": "our DFT code", "known_error": "In our tests on 61 crystals, our DFT code and VASP agreed within 0.05 eV on a centre and 1 point on a share nine times in ten, but another choice of orbitals often changes a share by 10 to 60% of itself, and typically moves a centre by 0.1 eV, or by 0.3 for an early metal's d and 0.7 for a metal's p."}, "notes": ["Our DFT code projects the states on free atoms' orbitals, made orthogonal by Löwdin's method, and our own script averages over energy, so counts and shares are approximate.", "A shell's centre is the mean energy of the middle 80% of its filled states, over all its element's atoms, and its marks are the means around their 10% and 90% points. Its count includes its share of the bonds, so a formally empty shell has one too.", "Energies are from the Fermi level, and states are counted down to −17 eV. A shell may have gaps between its marks, so its centre is a mean and needn't be a level. Weight in a distant band can pull a mark far out, and the centre too.", "Densities of states are of both spins, and are converged to about 5%, except beside narrow peaks and in dips. Those at the Fermi level are averaged over about 0.1 eV, so beside a steep edge they take in its tail.", "The rest of the states lies in shells that aren't named, such as most elements' outer s, or in no orbital, as between the atoms. Most metals' empty p shells aren't projected on, so their neighbours' counts and shares take in part of that weight.", "The d shell of Sc is wide enough to take in part of the neighbours' states, so its weight in the filled states and at the Fermi level can be too high."], "caution": "The crystal's structure or ground state is in some doubt; see the notes after the results.", "values": {"filled_shells": {"Sc 3d": {"electrons_per_atom": 1.9, "centre_eV": -1.49, "lower_mark_eV": -5.2, "upper_mark_eV": -0.2}, "As 4s": {"electrons_per_atom": 1.6, "centre_eV": -11.74, "lower_mark_eV": -12.2, "upper_mark_eV": -10.5}, "As 4p": {"electrons_per_atom": 4.1, "centre_eV": -3.81, "lower_mark_eV": -5.0, "upper_mark_eV": -2.7}}, "states_at_the_fermi_level_per_eV_per_atom": 0.8, "mean_states_per_eV_per_atom_in_ranges_from_the_fermi_level": {"−1.5 to 0 eV": 0.81, "−0.3 to 0 eV": 0.76, "0 to 0.3 eV": 0.89, "0 to 1.5 eV": 1.01}, "shares_at_the_fermi_level_percent": {"Sc 3d": 87, "As 4p": 2, "the rest": 11}, "states_at_the_fermi_level_per_eV_per_atom_of_its_element": {"Sc 3d": 0.97, "As 4s": 0.008, "As 4p": 0.068}}, "structure": {"cell": {"a": 14.564, "b": 5.88, "c": 7.055, "beta": 97.15}, "sites": [["Sc", "4e", 0, 0.1271, 0.25], ["Sc", "8f", 0.0927, 0.3928, 0.9266], ["Sc", "8f", 0.2259, 0.0926, 0.3162], ["As", "8f", 0.1051, 0.1781, 0.5872]], "relaxed_in": "r²SCAN", "starting_structure": "a calculated one from the Alexandria database"}, "ground_state": {"method": "r²SCAN", "program": "our DFT code", "energy_above_hull_meV_per_atom": 38, "magnetic_order": "ferromagnetic", "kind_of_order_is_decided_in_this_method": false}, "notes_on_the_results": {"notes": ["Within 1.5 eV of the Fermi level the density of states, per eV and atom and averaged over about 0.1 eV, is highest (1.21) at −0.85 eV. Within 1.5 eV of the Fermi level it is lowest (0.38) at the lower end of that range.", "The remaining notes are on the crystal's structure and ground state.", "The magnetic order is undecided, since a rougher run with opposed spins, which are slight within the atomic spheres, ended near or below parallel spins and wasn't followed up. DFT often gives a metal weak moments that the real one lacks, so this one's may not be real."]}, "run_times": {"this_property": ["Our DFT code, r²SCAN single point with density of states (14 atoms, 245 k-points, 1,440-point k-mesh for the density of states, spin-polarised): 2.9 min on 16 vCPUs (AMD EPYC)."]}}